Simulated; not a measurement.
{"formula": "RbHg2AlSe4", "space_group": "I222", "property": "spin–orbit splittings at the band edges", "method": {"name": "r²SCAN with spin–orbit coupling", "program": "dft", "known_error": "In our tests on 11 semiconductors with no atom heavier than tellurium, r²SCAN's split-off energies were typically 5% under the measured ones (in Carrier and Wei, arXiv:cond-mat/0403409), while its gaps are usually too narrow, and its spin splittings have had only one test against measurement (Sakano et al., arXiv:1205.3005)."}, "notes": ["The bands, and so the gap, were made self-consistent with spin–orbit coupling, with no atom moved.", "Coordinates of k are in the reciprocal axes of the conventional cell.", "The remaining notes are on the crystal's structure and ground state.", "The gap in r²SCAN+rVV10 is typically 20 to 30% too narrow, by our tests."], "values": {"r²SCAN_gap_without_the_coupling_eV": 1.49, "r²SCAN_gap_with_the_coupling_eV": 1.48, "valence_top_at": "near k = (0.05, 0, 1)", "conduction_bottom_at": "Γ", "valence_spin_splitting_meV": 23, "valence_spin_splitting_coefficient_α_eV_Å": 0.29, "conduction_spin_splitting_meV": 0, "conduction_spin_splitting_coefficient_α_eV_Å": 0.1}, "structure": {"cell": {"a": 6.712, "b": 8.061, "c": 8.749}, "sites": [["Rb", "2a", 0, 0, 0], ["Hg", "4j", 0, 0.5, 0.1783], ["Al", "2c", 0, 0, 0.5], ["Se", "8k", 0.2011, 0.1807, 0.3454]], "relaxed_in": "r²SCAN+rVV10", "starting_structure": "a calculated one from the Alexandria database"}, "ground_state": {"method": "r²SCAN+rVV10", "program": "dft", "energy_above_hull_meV_per_atom": 23, "magnetic_order": "none"}, "notes_on_the_results": {"notes": ["Without the coupling, neither edge is a threefold level that lies clear of the other bands, so no split-off energy is given.", "Spins at the valence edge: the band's two branches lie 23 meV apart. The edge lies 0.047 Å⁻¹ from the zone-boundary point k = (0, 0, 1), where time reversal makes them meet, and 5.7 meV higher than the band there. Near that point they part by 2αk, with a linear coefficient α of 0.29 eV Å along [0 0 1], 0.24 along [1 0 0], and next to nothing at right angles to both. The spins turn the opposite way to k as k goes round the point, in Dresselhaus's pattern. Their component along any one axis makes up at most 60% of their squared length, with each direction of k weighted by its splitting squared. Rashba's pattern makes up 0% of the spins' squared length, with the same weights.", "Spins at the conduction edge: the band's two branches lie within 1 meV of each other. Near Γ they part by 2αk, with a linear coefficient α of 0.10 eV Å across [0 0 1] and under 0.05 along it. The spins point towards the point or away from it, in a radial pattern, one way where k lies along [0 1 0] and the other way where it lies across that. Their component along any one axis makes up at most 54% of their squared length, with each direction of k weighted by its splitting squared. Rashba's pattern makes up 0% of the spins' squared length, with the same weights."]}, "run_times": {"this_property": ["r²SCAN single point, 2 runs (8 atoms): 11 s (45 k-points) and 24 s (192 k-points) on 4 vCPUs (Intel Xeon).", "r²SCAN single point with band energies, 2 runs (8 atoms, 45 k-points): 11 s (bands at 8 k-points) and 26 s (bands at 51 k-points) on 4 vCPUs (Intel Xeon).", "r²SCAN+SOC single point with band energies (8 atoms, 45 k-points, with a search for the band edges over many further k-points): 44 s on 16 vCPUs (Intel Xeon).", "Together these used 17 vCPU-minutes."]}}